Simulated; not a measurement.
{"formula": "VNi3", "space_group": "I4/mmm", "property": "relaxed structure and ground state", "method": {"name": "r²SCAN0", "program": "dft", "in_general": "The crystal is relaxed with density functional theory in a plane-wave PAW code, using r²SCAN0, a hybrid of r²SCAN with a quarter of exact exchange, with spin. DFT starts from a learned potential's guess (PET-MAD or PET-OMat) where that lies near the starting structure, and from the starting structure too where the guess goes far. A few collinear magnetic orders are tried wherever a moment survives, and the relaxation keeps the starting symmetry unless such an order lowers it. All this is at 0 K, for perfectly ordered crystals, without zero-point energy, spin–orbit coupling, a Hubbard U or long-range dispersion forces. Here r²SCAN relaxes each crystal first and searches its magnetic orders. r²SCAN0 then relaxes it again on a coarser k-mesh, and its energy is corrected to the usual mesh by the change that r²SCAN shows between the two. In HSE06, where we tested it, that leaves an error of about 2 meV per atom in an insulator, and up to 20 in a metal. Where both functionals give a crystal no moments and a gap of over 0.15 eV, and r²SCAN shows that the coarser mesh displaces its structure, that is corrected in the same way.", "caveats": ["Elemental Ni's magnetic order and energy are in doubt, since its d orbitals have several states. In our tests in HSE06, a ferromagnet of lower symmetry lay 0.05 eV per atom below the cubic one that was compared.", "In a magnetic alloy or element, r²SCAN0 has several states of the d orbitals, and one of lower symmetry may lie below this one. In our tests in HSE06 one did in four of eight such metals, by 0.04 to 0.21 eV per atom."]}, "notes": ["In a magnetic alloy or element, r²SCAN0 has several states of the d orbitals, and one of lower symmetry may lie below this one. In our tests in HSE06 one did in four of eight such metals, by 0.04 to 0.21 eV per atom.", "r²SCAN0 began from r²SCAN's result, and ran on a coarser k-mesh. Its energy is corrected to the usual mesh by the change that r²SCAN shows between the two, which in a metal leaves it uncertain by 5 to 20 meV per atom.", "Elemental Ni's magnetic order and energy are in doubt, since its d orbitals have several states. In our tests in HSE06, a ferromagnet of lower symmetry lay 0.05 eV per atom below the cubic one that was compared."], "values": {"volume_Å3_per_atom": 10.91, "density_g_per_cm3": 8.64, "formation_energy_eV_per_atom": -0.002, "band_gap_eV": 0.0, "magnetic_order": "ferrimagnetic", "net_spin_moment_μB_per_formula_unit": 0.48, "largest_atomic_spin_moment_μB": 1.22}, "structure": {"cell": {"a": 3.493, "c": 7.155}, "sites": [["V", "2a", 0, 0, 0], ["Ni", "2b", 0, 0, 0.5], ["Ni", "4d", 0, 0.5, 0.25]], "relaxed_in": "r²SCAN0", "starting_structure": "a measured one from the Crystallography Open Database", "before_relaxation": {"space_group": "I4/mmm", "cell": {"a": 3.54, "c": 7.22}, "sites": [["V", "2a", 0, 0, 0], ["Ni", "2b", 0, 0, 0.5], ["Ni", "4d", 0, 0.5, 0.25]]}}, "measured": ["Measured at an unlisted temperature: a = 3.540 Å and c = 7.220 Å (High Temp. Alloys: Theory Des., Conf. Proc., page 115, 1984; COD 1537762). The relaxed volume is 3.5% smaller."], "notes_on_the_results": {"notes": ["Relaxed VNi₃: space group I4/mmm, 4 atoms in the primitive cell, 10.91 Å³ per atom, 8.64 g/cm³", "Neighbours: V has 12 Ni (4 at 2.47 and 8 at 2.50 Å) [cuboctahedron]. Ni1 has 4 V at 2.47 Å and 8 Ni at 2.50 Å [cuboctahedron]. Ni2 has 8 Ni (4 at 2.47 and 4 at 2.50 Å) and 4 V at 2.50 Å [cuboctahedron]. The shortest V–V distance is 3.49 Å.", "Formation energy: −0.002 eV per atom, from bcc V (space group Im-3m, ferromagnetic in the lowest state that our search found in r²SCAN0, unlike the real metal) and fcc Ni (space group Fm-3m, antiferromagnetic in the lowest state that our search found in r²SCAN0, unlike the real metal).", "Magnetism: ferrimagnetic, with a net moment of 0.48 μB per formula unit (μ₀M = 0.127 T). Spins are parallel out to 2.47 Å, and opposed in all of the Ni2–V pairs at 2.50 Å and in none of the Ni2–Ni2 pairs at 3.49 Å. That leaves out the Ni atoms with smaller moments. The moments within atomic spheres, whose radii are about 0.4 of each atom's shortest bond and so grow with it, are V 1.22, Ni1 0.27, Ni2 −0.66 μB. r²SCAN gives smaller moments or none. These came from a start with parallel high spins in r²SCAN0, which ended 59 meV per atom below its run from r²SCAN's state, before any atom moved. Opposed spins of that size weren't tried, so they may lie lower.", "r²SCAN had relaxed the crystal to 10.85 Å³ per atom.", "Band gap (r²SCAN0): none, so it is a metal."]}, "run_times": {"this_calculation": ["r²SCAN single point, 13 runs: from 4 s (4 atoms, 800 k-points, light settings) to 19 s (4 atoms, 4,800 k-points, spin-polarised) on 4 vCPUs (AMD EPYC), summing to 96 s.", "r²SCAN single point (8 atoms, 500 k-points, spin-polarised, light settings): 7 s on 16 vCPUs (AMD EPYC).", "r²SCAN relaxation (4 atoms, 864 k-points, 6 steps): 7 s on 4 vCPUs (AMD EPYC).", "r²SCAN relaxation (4 atoms, 4,800 k-points, 7 steps): 10 s on 16 vCPUs (AMD EPYC).", "r²SCAN0 single point, 3 runs (4 atoms, 600 k-points): from 86 s to 11 min (spin-polarised) on 16 vCPUs (Intel Xeon), summing to 17 min.", "r²SCAN0 relaxation (4 atoms, 600 k-points, spin-polarised, 4 steps): 15 min on 16 vCPUs (Intel Xeon).", "Together these used 8.8 vCPU-hours."]}}